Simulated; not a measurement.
{"formula": "Na3Ca2BiO6", "space_group": "Fddd", "property": "infrared spectrum", "method": {"name": "r²SCAN, from the harmonic vibrations at Γ and the Born charges", "program": "dft", "known_error": "In our tests of r²SCAN on 200 measured infrared and Raman lines of 41 crystals, half of the frequencies were within 1.6% and nine in ten within 7%, soft ones worst, but no intensity was compared with a measurement."}, "notes": ["By symmetry, the optical modes are 6Ag + 9B1g + 10B2g + 11B3g, seen in Raman spectra alone; 8B1u + 9B2u + 10B3u, seen in infrared spectra alone; and 6Au, seen in neither.", "Only a few kinds of bond are examined in naming a mode's motion, so it may also stretch others.", "The lines are at their harmonic, transverse frequencies. Stability away from Γ wasn't calculated. Intensities are areas, averaged over directions and for a mole of the formula as it's written. A relative one has the largest as 100, and is null where symmetry forbids the line. Brackets give the direction of the field that is absorbed. Only the main shares of the kinetic energy are given.", "The values leave out spin–orbit coupling.", "The remaining notes are on the crystal's structure and ground state.", "The gap in r²SCAN is typically 20 to 30% too narrow, by our tests."], "caution": "Some of these results are doubtful; see the notes after them.", "values": {"infrared_active_lines": 27, "strongest_line_cm-1": 338, "its_intensity_km_per_mol": 1398, "total_intensity_km_per_mol": 5942, "highest_polar_longitudinal_frequency_cm-1": 561, "lines": [{"frequency_cm-1": 82, "symmetry": "B3g", "relative_intensity": null, "raman_active": true, "kinetic_energy": "Bi 71%, O 15%", "motion": "shifts BiO₆ groups"}, {"frequency_cm-1": 97, "symmetry": "B2g", "relative_intensity": null, "raman_active": true, "kinetic_energy": "Bi 77%, O 16%", "motion": "shifts BiO₆ groups"}, {"frequency_cm-1": 102, "symmetry": "B2u (∥ b)", "relative_intensity": 7, "raman_active": false, "kinetic_energy": "Na 69%"}, {"frequency_cm-1": 104, "symmetry": "B2g", "relative_intensity": null, "raman_active": true, "kinetic_energy": "Na 84%"}, {"frequency_cm-1": 128, "symmetry": "B1g", "relative_intensity": null, "raman_active": true, "kinetic_energy": "Bi 86%", "motion": "shifts BiO₆ groups"}, {"frequency_cm-1": 136, "symmetry": "B3u (∥ a)", "relative_intensity": 2, "raman_active": false, "kinetic_energy": "Ca 40%, Bi 27%, Na 27%"}, {"frequency_cm-1": 139, "symmetry": "B2u (∥ b)", "relative_intensity": 0, "raman_active": false, "kinetic_energy": "Na 75%, Ca 20%"}, {"frequency_cm-1": 144, "symmetry": "B3u (∥ a)", "relative_intensity": 0, "raman_active": false, "kinetic_energy": "Na 66%, Ca 18%, O 15%"}, {"frequency_cm-1": 145, "symmetry": "B3g", "relative_intensity": null, "raman_active": true, "kinetic_energy": "Ca 50%, Na 36%"}, {"frequency_cm-1": 166, "symmetry": "B2g", "relative_intensity": null, "raman_active": true, "kinetic_energy": "Na 62%, Ca 35%"}, {"frequency_cm-1": 168, "symmetry": "B1u (∥ c)", "relative_intensity": 3, "raman_active": false, "kinetic_energy": "Na 75%, Bi 23%"}, {"frequency_cm-1": 172, "symmetry": "B1g", "relative_intensity": null, "raman_active": true, "kinetic_energy": "Na 83%"}, {"frequency_cm-1": 183, "symmetry": "Ag", "relative_intensity": null, "raman_active": true, "kinetic_energy": "Na 89%"}, {"frequency_cm-1": 185, "symmetry": "Au", "relative_intensity": null, "raman_active": false, "kinetic_energy": "Na 86%"}, {"frequency_cm-1": 187, "symmetry": "B2u (∥ b)", "relative_intensity": 0, "raman_active": false, "kinetic_energy": "Na 74%"}, {"frequency_cm-1": 195, "symmetry": "B3g", "relative_intensity": null, "raman_active": true, "kinetic_energy": "Na 73%, Ca 15%"}, {"frequency_cm-1": 200, "symmetry": "B1g", "relative_intensity": null, "raman_active": true, "kinetic_energy": "Na 79%"}, {"frequency_cm-1": 201, "symmetry": "B3u (∥ a)", "relative_intensity": 0, "raman_active": false, "kinetic_energy": "Na 46%, Ca 41%"}, {"frequency_cm-1": 203, "symmetry": "B2g", "relative_intensity": null, "raman_active": true, "kinetic_energy": "Na 85%"}, {"frequency_cm-1": 222, "symmetry": "B3g", "relative_intensity": null, "raman_active": true, "kinetic_energy": "Na 60%, Ca 29%"}, {"frequency_cm-1": 223, "symmetry": "B1u (∥ c)", "relative_intensity": 5, "raman_active": false, "kinetic_energy": "Na 91%"}, {"frequency_cm-1": 227, "symmetry": "B2u (∥ b)", "relative_intensity": 0, "raman_active": false, "kinetic_energy": "Ca 55%, Na 24%"}, {"frequency_cm-1": 232, "symmetry": "B1g", "relative_intensity": null, "raman_active": true, "kinetic_energy": "Ca 54%, Na 28%"}, {"frequency_cm-1": 232, "symmetry": "B3u (∥ a)", "relative_intensity": 2, "raman_active": false, "kinetic_energy": "Na 60%, Ca 28%"}, {"frequency_cm-1": 240, "symmetry": "B3g", "relative_intensity": null, "raman_active": true, "kinetic_energy": "Na 78%"}, {"frequency_cm-1": 242, "symmetry": "B2g", "relative_intensity": null, "raman_active": true, "kinetic_energy": "Na 54%, Ca 32%"}, {"frequency_cm-1": 247, "symmetry": "B1u (∥ c)", "relative_intensity": 6, "raman_active": false, "kinetic_energy": "Ca 63%"}, {"frequency_cm-1": 247, "symmetry": "Au", "relative_intensity": null, "raman_active": false, "kinetic_energy": "Ca 68%, O 21%"}, {"frequency_cm-1": 255, "symmetry": "B2u (∥ b)", "relative_intensity": 14, "raman_active": false, "kinetic_energy": "O 38%, Na 34%, Ca 23%"}, {"frequency_cm-1": 258, "symmetry": "Ag", "relative_intensity": null, "raman_active": true, "kinetic_energy": "Ca 83%"}, {"frequency_cm-1": 259, "symmetry": "B3u (∥ a)", "relative_intensity": 3, "raman_active": false, "kinetic_energy": "O 49%, Na 47%"}, {"frequency_cm-1": 261, "symmetry": "B3g", "relative_intensity": null, "raman_active": true, "kinetic_energy": "O 77%, Na 15%"}, {"frequency_cm-1": 265, "symmetry": "B3u (∥ a)", "relative_intensity": 28, "raman_active": false, "kinetic_energy": "O 48%, Na 33%, Ca 19%"}, {"frequency_cm-1": 279, "symmetry": "B1u (∥ c)", "relative_intensity": 13, "raman_active": false, "kinetic_energy": "O 90%", "motion": "turns BiO₆ groups"}, {"frequency_cm-1": 282, "symmetry": "B1g", "relative_intensity": null, "raman_active": true, "kinetic_energy": "O 95%", "motion": "turns BiO₆ groups"}, {"frequency_cm-1": 285, "symmetry": "B2g", "relative_intensity": null, "raman_active": true, "kinetic_energy": "O 70%, Ca 25%", "motion": "turns BiO₆ groups"}, {"frequency_cm-1": 290, "symmetry": "B3g", "relative_intensity": null, "raman_active": true, "kinetic_energy": "Ca 55%, Na 22%, O 22%"}, {"frequency_cm-1": 291, "symmetry": "B2u (∥ b)", "relative_intensity": 14, "raman_active": false, "kinetic_energy": "O 61%, Ca 35%", "motion": "turns BiO₆ groups"}, {"frequency_cm-1": 304, "symmetry": "B2g", "relative_intensity": null, "raman_active": true, "kinetic_energy": "Ca 62%, O 30%"}, {"frequency_cm-1": 324, "symmetry": "B3u (∥ a)", "relative_intensity": 10, "raman_active": false, "kinetic_energy": "O 92%", "motion": "bends BiO₆ groups"}, {"frequency_cm-1": 330, "symmetry": "B2u (∥ b)", "relative_intensity": 84, "raman_active": false, "kinetic_energy": "O 77%", "motion": "bends BiO₆ groups"}, {"frequency_cm-1": 335, "symmetry": "B3g", "relative_intensity": null, "raman_active": true, "kinetic_energy": "O 88%", "motion": "bends BiO₆ groups"}, {"frequency_cm-1": 336, "symmetry": "Au", "relative_intensity": null, "raman_active": false, "kinetic_energy": "O 97%", "motion": "bends BiO₆ groups"}, {"frequency_cm-1": 337, "symmetry": "Ag", "relative_intensity": null, "raman_active": true, "kinetic_energy": "O 98%", "motion": "bends BiO₆ groups"}, {"frequency_cm-1": 338, "symmetry": "B1u (∥ c)", "relative_intensity": 100, "raman_active": false, "kinetic_energy": "O 81%", "motion": "bends BiO₆ groups"}, {"frequency_cm-1": 345, "symmetry": "B1u (∥ c)", "relative_intensity": 13, "raman_active": false, "kinetic_energy": "O 96%", "motion": "bends BiO₆ groups"}, {"frequency_cm-1": 349, "symmetry": "B2g", "relative_intensity": null, "raman_active": true, "kinetic_energy": "O 83%", "motion": "bends BiO₆ groups"}, {"frequency_cm-1": 352, "symmetry": "B1g", "relative_intensity": null, "raman_active": true, "kinetic_energy": "O 85%", "motion": "bends BiO₆ groups"}, {"frequency_cm-1": 368, "symmetry": "B3u (∥ a)", "relative_intensity": 12, "raman_active": false, "kinetic_energy": "O 77%, Ca 18%", "motion": "bends BiO₆ groups"}, {"frequency_cm-1": 371, "symmetry": "B3g", "relative_intensity": null, "raman_active": true, "kinetic_energy": "O 75%", "motion": "bends BiO₆ groups"}, {"frequency_cm-1": 380, "symmetry": "B1g", "relative_intensity": null, "raman_active": true, "kinetic_energy": "O 97%", "motion": "bends BiO₆ groups"}, {"frequency_cm-1": 398, "symmetry": "B3u (∥ a)", "relative_intensity": 64, "raman_active": false, "kinetic_energy": "O 82%"}, {"frequency_cm-1": 400, "symmetry": "Au", "relative_intensity": null, "raman_active": false, "kinetic_energy": "O 98%", "motion": "stretches Bi–O antisymmetrically"}, {"frequency_cm-1": 404, "symmetry": "Ag", "relative_intensity": null, "raman_active": true, "kinetic_energy": "O 96%", "motion": "bends BiO₆ groups"}, {"frequency_cm-1": 409, "symmetry": "B3g", "relative_intensity": null, "raman_active": true, "kinetic_energy": "O 93%", "motion": "bends BiO₆ groups"}, {"frequency_cm-1": 420, "symmetry": "B2g", "relative_intensity": null, "raman_active": true, "kinetic_energy": "O 91%", "motion": "stretches Bi–O antisymmetrically"}, {"frequency_cm-1": 426, "symmetry": "B2u (∥ b)", "relative_intensity": 3, "raman_active": false, "kinetic_energy": "O 90%", "motion": "stretches Bi–O antisymmetrically"}, {"frequency_cm-1": 427, "symmetry": "Ag", "relative_intensity": null, "raman_active": true, "kinetic_energy": "O 97%", "motion": "stretches Bi–O antisymmetrically"}, {"frequency_cm-1": 438, "symmetry": "B3g", "relative_intensity": null, "raman_active": true, "kinetic_energy": "O 92%", "motion": "stretches Bi–O antisymmetrically"}, {"frequency_cm-1": 443, "symmetry": "B3u (∥ a)", "relative_intensity": 5, "raman_active": false, "kinetic_energy": "O 95%", "motion": "stretches Bi–O antisymmetrically"}, {"frequency_cm-1": 452, "symmetry": "B1u (∥ c)", "relative_intensity": 16, "raman_active": false, "kinetic_energy": "O 97%", "motion": "stretches Bi–O antisymmetrically"}, {"frequency_cm-1": 455, "symmetry": "B2u (∥ b)", "relative_intensity": 17, "raman_active": false, "kinetic_energy": "O 94%", "motion": "stretches Bi–O antisymmetrically"}, {"frequency_cm-1": 459, "symmetry": "B2g", "relative_intensity": null, "raman_active": true, "kinetic_energy": "O 93%", "motion": "stretches Bi–O antisymmetrically"}, {"frequency_cm-1": 464, "symmetry": "B1g", "relative_intensity": null, "raman_active": true, "kinetic_energy": "O 98%", "motion": "bends BiO₆ groups"}, {"frequency_cm-1": 467, "symmetry": "B1u (∥ c)", "relative_intensity": 2, "raman_active": false, "kinetic_energy": "O 99%", "motion": "bends BiO₆ groups"}, {"frequency_cm-1": 481, "symmetry": "Au", "relative_intensity": null, "raman_active": false, "kinetic_energy": "O 92%"}, {"frequency_cm-1": 515, "symmetry": "Ag", "relative_intensity": null, "raman_active": true, "kinetic_energy": "O 100%", "motion": "stretches Bi–O symmetrically"}, {"frequency_cm-1": 535, "symmetry": "Au", "relative_intensity": null, "raman_active": false, "kinetic_energy": "O 91%", "motion": "stretches Bi–O symmetrically"}, {"frequency_cm-1": 536, "symmetry": "B1g", "relative_intensity": null, "raman_active": true, "kinetic_energy": "O 86%"}]}, "structure": {"origin_choice": 2, "cell": {"a": 6.695, "b": 9.595, "c": 19.934}, "sites": [["Na", "8a", 0.125, 0.125, 0.125], ["Na", "16g", 0.125, 0.125, 0.2881], ["Ca", "16g", 0.125, 0.125, 0.4555], ["Bi", "8b", 0.125, 0.125, 0.625], ["O", "16f", 0.125, 0.4027, 0.125], ["O", "32h", 0.0992, 0.3711, 0.7981]], "relaxed_in": "r²SCAN", "starting_structure": "a measured one from the Crystallography Open Database"}, "ground_state": {"method": "r²SCAN", "program": "dft", "energy_above_hull_meV_per_atom": 0, "magnetic_order": "none"}, "notes_on_the_results": {"notes": ["The second strongest line, at 330 cm⁻¹, is 84% as strong as the strongest, so a small error could make them change places.", "The Born charges, as means over directions and each element's atoms, are 1.11 for Na, 2.27 for Ca, 3.95 for Bi and −1.97 for O. A line's dipole needn't follow from the mean Born charges, since their principal values run from 0.77 to 1.33 for Na, from 1.43 to 2.77 for Ca and from −2.47 to −1.32 for O."]}, "run_times": {"this_property": ["r²SCAN DFPT Γ-point phonons, permittivity and Born charges with their ground state (24 atoms, 48 k-points, further k-points of its own for the field's response): 5 s on one H100 GPU."]}}